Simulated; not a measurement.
{"formula": "SrBi2Ta2O9", "space_group": "Aea2", "property": "second-order optical susceptibility", "method": {"name": "r²SCAN perturbation theory to third order, for the electrons at low frequency with the ions held", "program": "The DFT code, with our own scripts for the figures over directions", "known_error": "In our tests on 17 crystals with gaps over 1.5 eV in r²SCAN, a main entry was typically 15% from the one measured with infrared light and at worst 3 times it, in NaNO₂, and small entries were far rougher."}, "notes": ["The response has local fields but no excitons, and keeps r²SCAN's own gap, which is about 2.9 eV on its k-mesh, though a mesh can miss the band edges.", "d is half of χ⁽²⁾, in Voigt's notation with x, y and z along a, b and c. Symmetry, and Kleinman's at low frequency, gives the entries that aren't listed, and all change sign in the inverted crystal.", "A powder's d is Kurtz and Perry's root mean square over orientations, which ignores phase matching. The largest d is a size, without its sign.", "Miller's ratio is the powder's d over the cube of the mean linear susceptibility.", "Where a cation has a lone pair, as Pb, Bi and Sn can, r²SCAN can greatly overstate the polar distortion, as it did in PbTiO₃ and Sn₂P₂S₆.", "The tests that give the known error had no compound of Bi.", "The values leave out spin–orbit coupling."], "caution": "Some of these results are doubtful; see the notes after them.", "values": {"powder_d_pm_per_V": 4.19, "largest_d_with_pump_and_harmonic_polarised_alike_pm_per_V": 6.85, "light_polarised_for_that_d": "at θ = 36° from z and φ = 0° from x", "d_pm_per_V": {"d33": -6.27, "d31": -4.21, "d32": 0.2}, "refractive_indices_for_light_polarised": {"along a": 2.265, "along b": 2.24, "along c": 2.274}, "miller_ratio_pm_per_V": 0.06}, "measured": ["Measured on SrBi2Ta2O9 (Cmc21): refractive index 2.25 (film, at 1064 nm)."], "structure": {"cell": {"a": 5.554, "b": 25.159, "c": 5.585}, "sites": [["Sr", "4a", 0, 0, 0], ["Bi", "8b", 0.0064, 0.2003, 0.1081], ["Ta", "8b", 0.0004, 0.0833, 0.5016], ["O", "4a", 0, 0, 0.4866], ["O", "8b", 0.0113, 0.158, 0.477], ["O", "8b", 0.2385, 0.424, 0.7305], ["O", "8b", 0.2406, 0.0744, 0.7507], ["O", "8b", 0.2455, 0.2501, 0.8035]], "relaxed_in": "r²SCAN", "starting_structure": "a calculated one from the Alexandria database"}, "ground_state": {"method": "r²SCAN", "program": "dft", "energy_above_hull_meV_per_atom": 5, "magnetic_order": "none"}, "notes_on_the_results": {"notes": ["A vibration at Γ is imaginary, at 49i cm⁻¹, so in r²SCAN the crystal would distort, unless zero-point motion or heat holds it. The values are for the structure as it stands.", "The remaining notes are on the crystal's structure and ground state.", "The crystal lies 5 meV per atom above another structure of this formula, a measured one (COD 1525918) in space group Cmc2_1.", "Without spin–orbit coupling, a wide gap in r²SCAN of an oxide of Bi is typically within about 10% of the measured edge of absorption."]}, "run_times": {"this_property": ["r²SCAN DFPT Raman tensors and χ⁽²⁾ with their ground state (28 atoms, 4×4×4 k-mesh, 5×5×5 k-mesh for the density and further k-points of its own for the field's response): 12 min on 16 vCPUs (AMD EPYC)."]}}